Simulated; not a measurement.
{"formula": "PtSn", "space_group": "P6_3/mmc", "property": "Mössbauer parameters", "of": {"nucleus": "119Sn"}, "method": {"name": "r²SCAN", "program": "dft", "known_error": "In our tests its isomer shifts missed 27 measured ones by 0.12 mm/s on average, and its splittings were typically a quarter off, and too large for tin(II)."}, "notes": ["The parameters are for atoms at rest. The splitting has the sign of eQVzz, for the excited nucleus's tabulated quadrupole moment Q of −132 mb (Stone, IAEA, INDC(NDS)-0833, 2021).", "The isomer shift is against CaSnO₃ or SnO₂, from the density at the nucleus by a straight line that is fitted to measured shifts. How well it ranks similar crystals hasn't been tested.", "Spin–orbit coupling is left out, which can move the gradients at and beside Pt and Sn. In our tests it moved some heavy elements' by next to nothing, and Bi's in Bi₂Se₃ by over half."], "values": {"sites": {"Sn": {"isomer_shift_mm_per_s": 1.74, "quadrupole_splitting_mm_per_s": -0.5, "Vzz_1e21_V_per_m2": 5.97, "asymmetry": 0, "Vzz_axis": "along c"}}}, "structure": {"cell": {"a": 4.138, "c": 5.475}, "sites": [["Pt", "2a", 0, 0, 0], ["Sn", "2c", "1/3", "2/3", 0.25]], "relaxed_in": "r²SCAN", "starting_structure": "a measured one from the Crystallography Open Database"}, "ground_state": {"method": "r²SCAN", "program": "dft", "energy_above_hull_meV_per_atom": 0, "magnetic_order": "none"}, "notes_on_the_results": {"notes": ["By Löwdin's projections, Sn's valence shell holds 1.49 s and 2.57 p electrons, of which the p orbital along the axis of Vzz holds 0.82 electrons, and the two across it 0.88 each on average. These counts move charge from anions to cations, so they compare only between sites with like neighbours, and to about 0.03 electron. So small an imbalance says little about the gradient. In a few test crystals an s electron was worth about +3.6 mm/s of shift, and a p electron −0.4."]}, "run_times": {"this_property": ["r²SCAN single point with electric field gradients (4 atoms, 15,309 k-points): 14 s on 16 vCPUs (Intel Xeon).", "r²SCAN single point with electric field gradients (4 atoms, 6,000 k-points): 23 s on 4 vCPUs (Intel Xeon).", "r²SCAN single point (4 atoms, 3,072 k-points): 17 s on 4 vCPUs (Intel Xeon).", "Together these used 6.4 vCPU-minutes."]}}